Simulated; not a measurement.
{"formula": "ZnGa2Te4", "space_group": "I-4", "property": "point defect", "of": {"defect": "Te on Ga's site", "site": ["Ga", "2c", 0, 0.5, 0.25]}, "method": {"name": "HSE06 supercell at one k-point, with the atoms held where r²SCAN+rVV10 left them after a search in PBEsol, and corrected for its size", "program": "VASP 6.6.1, with our DFT code for the band gap and the permittivities, and pydefect 0.10.1 for the correction"}, "notes": ["Charges from +3 to −3 were calculated, in a supercell of 56 atoms whose images lie 11.9 Å apart. There, at one mean-value k-point, away from Γ, VASP relaxed 25 defect structures with PBEsol, and then, with r²SCAN+rVV10, the best at each charge that the defect held. A relaxation stops, often at its first step in the second functional, once it is predicted to gain under 4 meV more in the first or 8 meV in the second, and that gain is counted. One that runs out of steps may have up to 50 meV left. The size correction (after Kumagai and Oba) uses a static permittivity of 11.4 to 11.9 by axis. Of two sites it is on the one that is lowest at a charge of +3, by 0.06 eV in PBEsol. Its other charges were started only there, and on another site its levels may differ.", "Only the nearest neighbours are listed, so longer bonds may be left out.", "The remaining notes are on the crystal's structure and ground state.", "The gap in r²SCAN+rVV10 is typically 20 to 30% too narrow, by our tests.", "With spin–orbit coupling a gap in r²SCAN+rVV10 is usually too narrow, so it needn't be nearer the real one than the gap without."], "caution": "Some of these results are doubtful; see the notes after them.", "structure": {"cell": {"a": 5.971, "c": 11.811}, "sites": [["Zn", "2a", 0, 0, 0], ["Ga", "2b", 0, 0, 0.5], ["Ga", "2c", 0, 0.5, 0.25], ["Te", "8g", 0.2327, 0.2645, 0.6335]], "relaxed_in": "r²SCAN+rVV10", "starting_structure": "a calculated one from the Materials Project"}, "values": {"host_band_gap_eV": 1.8, "stable_charges": [1, 0, -1, -2, -3], "transition_levels": [{"charges": "+1/0", "above_valence_band_eV": 0.62, "below_conduction_band_eV": 1.18}, {"charges": "0/-1", "above_valence_band_eV": 0.99, "below_conduction_band_eV": 0.81}, {"charges": "-1/-2", "above_valence_band_eV": 1.68, "below_conduction_band_eV": 0.12}, {"charges": "-2/-3", "above_valence_band_eV": 1.79, "below_conduction_band_eV": 0.01}]}, "ground_state": {"method": "r²SCAN+rVV10", "program": "our DFT code", "energy_above_hull_meV_per_atom": 0, "magnetic_order": "none"}, "notes_on_the_results": {"notes": ["VASP then ran HSE06 on five of the defect's structures and on the perfect cell, with the atoms held. Those are the states that were stable in r²SCAN or might become so, and the hybrid hasn't tested any other charge. The valence-band top is the perfect cell's highest level, moved by r²SCAN's step from its k-point to the true top, and the gap of 1.8 eV is HSE06's by our DFT code. These values leave out spin–orbit coupling, which narrows the ground state's gap by 0.27 eV.", "As the Fermi level rises through the gap, the defect's charge goes from +1 to 0, then −1, then −2, then −3. (+1/0) lies 0.62 eV above the valence-band top and 1.18 eV below the conduction-band bottom. (0/−1) lies 0.99 eV above the valence-band top and 0.81 eV below the conduction-band bottom. (−1/−2) lies 1.68 eV above the valence-band top and 0.12 eV below the conduction-band bottom. (−2/−3) lies 1.79 eV above the valence-band top and 0.01 eV below the conduction-band bottom.", "Counting from the valence-band top, the study from r²SCAN+rVV10's energies, in the same gap, has (+1/0) at 0.58 eV; (0/−1) at 1.03 eV; (−1/−2) at 1.55 eV; (−2/−3) at 1.74 eV.", "At a charge of +1, it has 4 Te at 2.89 to 3.04 Å, where Ga had 4 Te at 2.63 Å. At a charge of 0, with one unpaired electron and 83% of the atoms' spin on two Te, it has 4 Te at 2.86 to 3.35 Å, where Ga had 4 Te at 2.63 Å, and lies 0.6 Å off the site. At a charge of −1, it has 3 Te at 2.86 to 2.96 Å, where Ga had 4 Te at 2.63 Å (of which 1 Te is now 3.69 Å away), and lies 0.9 Å off the site. At a charge of −2, with one unpaired electron and 53% of the atoms' spin on one Te, it has 3 Te at 2.89 to 3.36 Å, 1 Ga at 3.47 Å and 2 Zn at 3.51 Å, where Ga had 4 Te at 2.63 Å (of which 1 Te is now 3.55 Å away), and lies 1.2 Å off the site. At a charge of −3, it has 1 Ga at 2.90 Å, 3 Te at 2.92 to 3.52 Å and 2 Zn at 3.43 to 3.48 Å, where Ga had 4 Te at 2.63 Å (of which 2 Te are now 3.55 to 3.65 Å away), and lies 1.5 Å off the site, and one Te atom has moved 0.8 Å away from the defect's site, and two Te have formed a bond of 3.22 Å.", "That near the conduction-band bottom, and at so high a charge, (−1/−2) and (−2/−3) may not lie in the gap at all, given the error of the correction for the cell's size.", "The charge −2 is stable by only 0.06 eV, which is within this method's error, so it may not be stable at all."], "on_the_method": {"known_error": "This sort of defect wasn't checked systematically, but donors' levels deeper than 0.1 eV were 0.3 eV from measured ones on average, and anion vacancies' 0.5 eV."}}, "run_times": {"this_property": ["Our DFT code, r²SCAN single point, 2 runs (7 atoms): 6 s (4×4×4 k-mesh) and 13 s (200 k-points) on 4 vCPUs.", "Our DFT code, r²SCAN single point with band energies, 2 runs (7 atoms, 4×4×4 k-mesh): 8 s (bands at 27 k-points) and 18 s (bands at 62 k-points) on 4 vCPUs.", "Our DFT code, HSE06 single point with band energies (7 atoms, 75 k-points, bands at 4 k-points): 1.8 min on 16 vCPUs (AMD EPYC).", "Our DFT code, r²SCAN single point with band energies (7 atoms, 5×5×5 k-mesh, bands at 4 k-points): 9 s on 4 vCPUs (AMD EPYC).", "Our DFT code, r²SCAN DFPT Γ-point phonons, permittivity and Born charges with their ground state (7 atoms, 75 k-points, 7×7×7 k-mesh for the density and further k-points of its own for the field's response): 65 s on 16 vCPUs (AMD EPYC).", "pydefect, finite-size charge corrections, 30 runs: 2 to 3 s each on 4 vCPUs, summing to 66 s.", "Its runs, timed or not, include those on the perfect crystal, and the semilocal search for the defect's structures."]}}